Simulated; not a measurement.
{"formula": "FeNi6Rh2", "space_group": "C2/m", "property": "magnetocrystalline anisotropy and orbital moments", "method": {"name": "r²SCAN with spin–orbit coupling, in the projected form, by second variation, summed by tetrahedra", "program": "dft", "known_error": "On 20 ferromagnetic metals in our tests, given their measured structures and orders, it had the measured easy direction for 16 and the anisotropy constant within a factor of two for 10, but another order can reverse its sign. r²SCAN has no unique form for spins that can tilt. On 60 random magnets with small cells, in the DFT code but with smearing, older PAW data and coarser k-meshes, the spin–orbit part in its multicollinear form, which we trust less, differed from the projected form's by a median of 21%, and had the other sign for 6. In the projected form, second variation came within 10% of self-consistent runs for 56 of the 58 of those that had both."}, "notes": ["The anisotropy field is 2K/M, the magnetic hardness is √(K/μ₀M²), and the bound on the energy product is for a coercivity as large as that field.", "The anisotropy is for 0 K, and includes the dipolar energy. We haven't tested the orbital moments against measurements.", "An element's sites are numbered as they come in the structure.", "The remaining notes are on the crystal's structure and ground state.", "r²SCAN puts the magnetic metals Cr, Fe and Co too low in energy beside many of their compounds, so one that has been made can seem unstable, most of all where that element is among its competing phases.", "A non-collinear magnetic order, of which none was calculated, may be lower.", "r²SCAN can give a metal moments that are too large, or that the real one lacks, and can choose the wrong order."], "caution": "Some of these results are doubtful; see the notes after them.", "structure": {"cell": {"a": 10.847, "b": 3.559, "c": 5.695, "beta": 108.68}, "sites": [["Fe", "2a", 0, 0, 0], ["Ni", "4i", 0.1158, 0, 0.6748], ["Ni", "4i", 0.2239, 0, 0.3303], ["Ni", "4i", 0.33, 0, 0.0016], ["Rh", "4i", 0.4416, 0, 0.6681]], "relaxed_in": "r²SCAN", "starting_structure": "a calculated one from the Alexandria database"}, "values": {"anisotropy_constant_MJ_per_m3": 0.27, "anisotropy_energy_meV_per_magnetic_atom": 0.025, "easy_axis": "[0.72 0 1]", "hard_axis": "[−0.28 0 1]", "direction_is_clear_of_the_k_point_error": true, "anisotropy_field_T": 0.63, "magnetic_hardness_parameter": 0.55, "bound_on_the_energy_product_kJ_per_m3": 223, "spin_magnetisation_T": 1.06, "orbital_moments_μB": {"spins along [0.72 0 1]": {"Fe": 0.058, "Ni1": 0.06, "Ni2": 0.055, "Ni3": 0.055, "Rh": 0.052}, "spins along b": {"Fe": 0.054, "Ni1": 0.06, "Ni2": 0.057, "Ni3": 0.051, "Rh": 0.049}}}, "ground_state": {"method": "r²SCAN", "program": "dft", "energy_above_hull_meV_per_atom": 21, "magnetic_order": "ferromagnetic"}, "notes_on_the_results": {"notes": ["Spin–orbit coupling is added to the collinear state by second variation. In r²SCAN the spin moments within atomic spheres are Fe 3.22, Ni1 0.88, Ni2 0.88, Ni3 0.88, Rh 0.79 μB. The magnetic atoms are taken to be those of Fe, Ni1, Ni2 and Ni3.", "The easiest direction is [0.72 0 1]. Spins along b cost 0.0247 meV per magnetic atom more, and along [−0.28 0 1], the hardest, 0.0912. The barrier between the first two is K = 0.266 MJ/m³, to within about 0.027 from the k-points and how they are summed.", "In meV per magnetic atom, the energy along b less that along [0.72 0 1] is made of +0.0280 from spin–orbit coupling in second variation with smearing, −0.0017 from removing the smearing and −0.0015 from the dipolar fields between the atoms (without a sample's shape). Half the change in each element's spin–orbit energy is Fe +0.0224, Ni −0.0612, Rh +0.0661. That splits what two elements cause together equally between them, and would add up to the first part if second order were exact.", "Orbital moments are means over a site's atoms, projected on orthogonalised (Löwdin) atomic orbitals, in second variation, and positive where parallel to the atom's spin.", "The elements' parts nearly cancel, so second variation may be far off a self-consistent result.", "The dipolar part is summed over the spin density of the run without spin–orbit coupling. It leaves out each atom's field on itself, taking an atom to be all the points that lie nearest to it. With touching spheres as the atoms, it would be −0.0016 meV per magnetic atom, in place of −0.0015.", "In its projected form, r²SCAN sees the spin density only along the direction that is being tested, so a tilt of the spins away from that direction has no exchange field.", "The finest k-mesh has 11,664 points. The directions' energies are summed on it by tetrahedra, which have no smearing but converge more slowly with the k-mesh. The density, the spin and orbital moments and the elements' shares have a Gaussian smearing of 0.1 eV. The PAW data and the cutoff, of 561 eV, are the defaults of the DFT code.", "The remaining notes are on the crystal's structure and ground state.", "The ground state leaves out spin–orbit coupling, which is strong on Rh, and can change or remove the moments, and with them the order and any gap."]}, "run_times": {"this_property": ["r²SCAN single point (9 atoms, 432 k-points, spin-polarised): 36 s on 8 vCPUs (Intel Xeon).", "NumPy and SciPy, dipolar sum over the spin density: 4 s on 8 vCPUs (Intel Xeon).", "r²SCAN single point with force-theorem magnetic anisotropy, continued from the converged state, 2 runs (9 atoms, 432 k-points, spin-polarised): 9.5 min (3,456-point k-mesh for the non-self-consistent bands) and 25 min (11,664-point k-mesh for the non-self-consistent bands) on 8 vCPUs (Intel Xeon).", "Together these used 4.7 vCPU-hours."]}}